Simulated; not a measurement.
{"formula": "Tm6ReO12", "space_group": "R-3", "property": "surface energy and band edges", "of": {"face": "(0 0 0 1)", "termination": "3 O, with 3 O at 0.42 Å and 3 Tm at 0.81 Å beneath it as cut"}, "method": {"name": "r²SCAN on a slab", "program": "our DFT code", "known_error": "Magnets with a gap are untested, and on ten faces of other crystals ionisation energies were on average 0.8 eV too low in r²SCAN and 0.4 eV off in HSE06, and up to 1.7 and 1.1 too low."}, "notes": ["The slab was started in the crystal's magnetic order, and no other was tried at the face.", "The band edges given are the crystal's own.", "The surface stress is rough: in our test on one face of a metal, it went from 0.8 to 1.9 N/m with the mesh and the thickness.", "The moments are sizes, for each element's outermost atoms, however deep those lie. Each is within a sphere whose radius is about 0.4 of its atom's shortest bond, so a change in that bond at the face changes the value by that alone.", "The cut breaks 15.0 Tm–O (2.24 to 2.32 Å) bonds per nm², for the two new faces together.", "The slab's atoms weren't shaken in DFT, so any distortion that orders the orbitals at the face may have been missed. In our tests with a U on six faces whose ions have a choice of orbitals, shaking lowered two surface energies, by 12 and 23%.", "The band edges leave out the 4f levels of Tm, which may really lie in the gap and set the ionisation energy or the affinity.", "The slab is bare and stoichiometric. A learned potential (PET-OMat) chose its cut and starting positions, from which r²SCAN relaxed it, with its middle held. A reconstruction may have been missed.", "The values leave out spin–orbit coupling.", "The remaining notes are on the crystal's structure and ground state.", "Tm is calculated as trivalent, with its 4f electrons held in the core, so their moment and levels are left out. Its PAW file is pslibrary's, regenerated with an added f projector that was set by agreement with VASP.", "Tm's empty 4f level may really lie below the conduction band, and narrow the gap.", "The ground state's values with spin–orbit coupling are our DFT code's without it, plus the changes that VASP finds in r²SCAN, since our DFT code can't add it with our PAW files that hold 4f electrons in the core.", "The magnetic orders were compared without spin–orbit coupling, which is strong on Re, and can change which is lowest.", "r²SCAN can choose the wrong magnetic order, or give one to a crystal that really has none."], "caution": "Some of these results are doubtful; see the notes after them.", "values": {"surface_energy_J_per_m2": 0.97, "ionisation_energy_eV": 4.3, "electron_affinity_eV": 3.85, "work_function_eV": 3.94, "gap_at_face_eV": 0.0, "tensile_surface_stress_averaged_over_directions_N_per_m": 2.1, "outer_atoms_move_out_from_slab_middle_A": {"O": -0.06}, "moment_within_spheres_of_topmost_atoms_μB": {"Re": 0.1}, "their_moment_within_spheres_in_the_crystal_μB": {"Re": 0.46}}, "structure": {"cell": {"a": 9.605, "c": 9.116}, "sites": [["Tm", "18f", 0.0405, 0.2536, 0.6433], ["Re", "3a", 0, 0, 0], ["O", "18f", 0.0315, 0.2221, 0.3992], ["O", "18f", 0.0368, 0.1863, 0.8882]], "relaxed_in": "r²SCAN", "starting_structure": "a measured one from the Crystallography Open Database", "slab": {"atoms": 114, "thickness_A": 18.2, "surface_cell": {"a": 9.6, "b": 9.6, "gamma": 60.0}}}, "ground_state": {"method": "r²SCAN", "program": "our DFT code", "energy_above_hull_meV_per_atom": 0, "magnetic_order_without_4f_moments": "ferromagnetic", "kind_of_order_is_decided_in_this_method": false}, "notes_on_the_results": {"notes": ["The slab has next to no gap. That may be because its faces have states of their own, but also because its d or f electrons have filled other orbitals than in the crystal, so all its values are doubtful.", "A calculation of the band edges in HSE06 failed.", "The remaining notes are on the crystal's structure and ground state.", "The magnetic order is undecided, since the lowest states are too close to rank with confidence.", "Without a U, the gap in r²SCAN of a compound with moments on an open d shell can be several times too narrow."]}, "run_times": {"this_property": ["The learned potential PET-OMat, first guess at the structure, which DFT may not use (19 atoms): 8 s on 4 vCPUs (Intel Xeon).", "The learned potential PET-OMat, screening and relaxations of candidate slabs, 6 runs: from 11 s (at most 96 atoms) to 9.5 min (at most 96 atoms, 13 faces) on 16 vCPUs (AMD EPYC), summing to 17 min.", "Our DFT code, r²SCAN relaxation in a fixed cell, 15 runs (spin-polarised, cell with vacuum): from 2.1 min (76 atoms, 9 k-points, 10 steps) to 18 min (171 atoms, 8 k-points, 10 steps) on 16 vCPUs, summing to 2.2 h.", "Our DFT code, r²SCAN single point, 20 runs (spin-polarised): from 33 s (19 atoms, 190 k-points) to 17 min (171 atoms, 27 k-points, cell with vacuum) on 16 vCPUs (AMD EPYC), summing to 79 min.", "Our DFT code, r²SCAN single point with band energies, 6 runs (spin-polarised): from 10 s (19 atoms, 100 k-points, bands at 1 k-point) to 20 min (171 atoms, 24 k-points, bands at 14 k-points, cell with vacuum) on 16 vCPUs (AMD EPYC), summing to 61 min.", "Our DFT code, r²SCAN single point with band energies (19 atoms, 54 k-points, bands at 1 k-point, spin-polarised): 17 s on 4 vCPUs (AMD EPYC).", "Our DFT code, HSE06 single point with band energies (19 atoms, 54 k-points, bands at 1 k-point, spin-polarised): 3.1 min on 16 vCPUs (AMD EPYC).", "Our DFT code, HSE06 single point, unfinished (76 atoms, 9 k-points, spin-polarised, cell with vacuum): 5.0 h on 32 vCPUs (AMD EPYC).", "Our DFT code, HSE06 single point, 3 runs (114 atoms, spin-polarised, cell with vacuum): from 2.6 h (3 k-points) to 5.9 h (4 k-points) on 32 vCPUs (Intel Xeon), summing to 14 h.", "Our DFT code, HSE06 single point, out of memory (114 atoms, 4 k-points, spin-polarised, cell with vacuum): 14 s on 16 vCPUs (AMD EPYC).", "Together these used 689 vCPU-hours.", "These runs were for 5 cuts of its faces together."]}}